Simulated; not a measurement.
{"formula": "SrCeAg2F8", "space_group": "Pmmm", "property": "electric field gradients and quadrupole couplings", "method": {"name": "r²SCAN", "program": "dft", "known_error": "In our tests on 74 crystals, 83 quadrupole couplings of various elements lay typically 10% from the measured ones, and within 25% four times in five, though small ones can be far off."}, "notes": ["The gradients are for atoms at rest. Vzz is the tensor's principal value of largest size. A coupling is the size of eQVzz/h, for the isotope's tabulated quadrupole moment Q (Stone, IAEA, INDC(NDS)-0833, 2021). A site's number counts its element's sites in the structure's order.", "Spin–orbit coupling is left out, which can move the gradients at and beside Ce. In our tests it moved some heavy elements' by next to nothing, and Bi's in Bi₂Se₃ by over half.", "The remaining notes are on the crystal's structure and ground state.", "r²SCAN puts Cu's and Ag's filled d levels too high, so such a compound's gap is typically 1 to 2 eV too narrow, and can close."], "caution": "Some of these results are doubtful; see the notes after them.", "values": {"sites": {"Ag": {"Vzz_1e21_V_per_m2": 3.4, "asymmetry": 0.1}, "Sr": {"Vzz_1e21_V_per_m2": -6.56, "asymmetry": 0.6, "Vzz_axis": "along a", "isotope": "87Sr", "quadrupole_coupling_size_MHz": 48.4, "highest_NQR_line_MHz": 7.83}, "Ce": {"Vzz_1e21_V_per_m2": null}, "F1": {"Vzz_1e21_V_per_m2": 2.15, "asymmetry": 0.78}, "F2": {"Vzz_1e21_V_per_m2": -2.72, "asymmetry": 0.92}, "F3": {"Vzz_1e21_V_per_m2": 3.15, "asymmetry": 0.28}}}, "structure": {"cell": {"a": 3.988, "b": 5.766, "c": 8.021}, "sites": [["Ag", "2q", 0, 0, 0.2347], ["Sr", "1f", 0.5, 0.5, 0], ["Ce", "1h", 0.5, 0.5, 0.5], ["F", "2m", 0, 0.2568, 0], ["F", "2n", 0, 0.2822, 0.5], ["F", "4v", 0.5, 0.2716, 0.2768]], "relaxed_in": "r²SCAN", "starting_structure": "a calculated one from the Alexandria database"}, "ground_state": {"method": "r²SCAN", "program": "dft", "energy_above_hull_meV_per_atom": 25, "magnetic_order": "none"}, "notes_on_the_results": {"notes": ["In 10²¹ V/m², Vzz comes out as −11.0 (asymmetry 0.51) at Ce. That isn't given as a value, since the f shell may be partly filled, and this calculation can't be relied on for which of its orbitals are filled.", "Where the asymmetry is near 1, Vzz's sign and axis say little."]}, "run_times": {"this_property": ["r²SCAN single point with electric field gradients (12 atoms, 210 k-points): 38 s on 4 vCPUs (Intel Xeon)."]}}